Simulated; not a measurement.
{"formula": "InO(OH)", "space_group": "Pmn2_1", "property": "lattice thermal conductivity", "of": {"temperature_K": 300}, "method": {"name": "the phonons' Boltzmann equation with three-phonon, four-phonon and isotope scattering, and wave-like tunnelling between branches, on forces from r²SCAN", "program": "The DFT code, phono3py 4.13 and FourPhonon 1.3, with our own scripts for the force constants", "known_error": "In our test of r²SCAN near 300 K on 44 crystals that are bonded in three dimensions, it lay typically 13% above single crystals' measured values and 50% above polycrystals', and one in ten was off by a factor of 2. None of those was a metal or a magnet, or held hydrogen."}, "notes": ["The conductivity is a mean over directions, for the perfect lattice as it is at 0 K, whether or not that survives to this temperature.", "The force constants were fitted to the forces in 178 randomly displaced supercells, with Born charges found by perturbation theory with r²SCAN.", "The strongest bonds set the cubic forces' share, which says little of a loosely held atom.", "The carriers' medians are weighted by the heat that each mode carries, and that of the free path needn't be the product of the other two. These medians follow whichever modes still carry the heat, so more scattering can raise them.", "Branches are counted from the lowest at each wavevector.", "The phonons' mesh has 1,485 wavevectors, and a listed mode's share of the heat is that of all its equivalent wavevectors together. The modes nearest Γ also stand for the longer waves that the mesh misses, so their shares, and those of the lowest frequencies, depend on the mesh.", "Tunnelling between branches is in the conductivity, and is left out of the shares of the heat and of the medians.", "The grains' walls are taken to scatter every phonon. The values by axis within one grain include tunnelling.", "The crystal is taken as perfectly ordered, and any mixing of its elements on one kind of site, as in a solid solution, would usually lower the conductivity, and greatly if their masses differ widely.", "Hydrogen's zero-point motion is large, and its effect on the force constants is left out. In our test, r²SCAN gave LiH 1.5 times its measured conductivity, and NaH 3 times a pressed pellet's.", "Wavevectors q are in the reciprocal axes of the conventional cell.", "The remaining notes are on the crystal's structure and ground state.", "The gap in r²SCAN is typically 20 to 30% too narrow, by our tests."], "values": {"conductivity_W_per_m_K": 17, "conductivity_by_axis_W_per_m_K": {"a": 22, "b": 13, "c": 16}, "isotopically_pure_conductivity_W_per_m_K": 17, "conductivity_in_100_nm_grains_W_per_m_K": 9.7, "conductivity_by_axis_within_one_100_nm_grain_W_per_m_K": {"a": 13, "b": 7.0, "c": 8.9}, "frequency_below_which_heat_is_carried_in_100_nm_grains_cm-1": {"50%": 100, "90%": 193}, "percent_of_heat_by_the_lowest_three_branches_in_100_nm_grains": 68, "lattice_thermal_diffusivity_mm2_per_s": 6.7, "isochoric_heat_capacity_MJ_per_m3_K": 2.56, "heat_carriers": {"median_free_path_nm": 56, "median_speed_km_per_s": 3.0, "median_lifetime_ps": 18, "percent_of_heat_capacity_that_carries_half_the_heat": 1.5}, "frequency_below_which_heat_is_carried_cm-1": {"50%": 74, "90%": 161}, "percent_of_heat_by_frequency_cm-1": {"0 to 20": 3, "20 to 40": 16, "40 to 60": 22, "60 to 80": 13, "80 to 100": 14, "100 to 120": 11, "120 to 140": 7, "140 to 160": 4, "160 to 180": 3, "180 to 200": 2, "over 200": 5}, "percent_of_heat_by_branch": {"1": 29, "2": 26, "3": 25, "4": 9, "5": 6, "6": 2, "7 to 24": 4}, "modes_that_carry_the_most_heat": [{"branch": 3, "at": "q = (1/15, 0, 0)", "equivalent_wavevectors": 2, "frequency_cm-1": 43, "speed_km_per_s": 6.3, "lifetime_ps": 120, "percent_of_heat": 3.4}, {"branch": 1, "at": "q = (1/15, 0, 0)", "equivalent_wavevectors": 2, "frequency_cm-1": 20, "speed_km_per_s": 3.0, "lifetime_ps": 320, "percent_of_heat": 2.1}, {"branch": 2, "at": "q = (0, 1/11, 1/9)", "equivalent_wavevectors": 4, "frequency_cm-1": 29, "speed_km_per_s": 3.0, "lifetime_ps": 170, "percent_of_heat": 1.9}, {"branch": 3, "at": "q = (0, 0, 1/9)", "equivalent_wavevectors": 2, "frequency_cm-1": 44, "speed_km_per_s": 6.1, "lifetime_ps": 64, "percent_of_heat": 1.9}, {"branch": 1, "at": "q = (1/15, 1/11, 1/9)", "equivalent_wavevectors": 8, "frequency_cm-1": 35, "speed_km_per_s": 2.9, "lifetime_ps": 98, "percent_of_heat": 1.8}, {"branch": 3, "at": "q = (1/15, 0, 1/9)", "equivalent_wavevectors": 4, "frequency_cm-1": 57, "speed_km_per_s": 5.7, "lifetime_ps": 41, "percent_of_heat": 1.7}, {"branch": 2, "at": "q = (1/15, 1/11, 1/9)", "equivalent_wavevectors": 8, "frequency_cm-1": 43, "speed_km_per_s": 3.7, "lifetime_ps": 55, "percent_of_heat": 1.7}, {"branch": 1, "at": "q = (1/15, 1/11, 0)", "equivalent_wavevectors": 4, "frequency_cm-1": 30, "speed_km_per_s": 3.4, "lifetime_ps": 120, "percent_of_heat": 1.7}], "heat_capacity_weighted_anharmonic_linewidth_percent_of_frequency": 1.3, "cubic_forces_at_classical_thermal_displacements_percent_of_harmonic": 19, "four_phonon_percent_of_heat_carrying_phonons_scattering": 5, "tunnelling_percent_of_conductivity": 1}, "structure": {"cell": {"a": 3.294, "b": 4.604, "c": 5.294}, "sites": [["In", "2a", 0, 0.2261, 0], ["O", "2a", 0, 0.0217, 0.3614], ["O", "2a", 0, 0.4842, 0.6377], ["H", "2a", 0, 0.3065, 0.5227]], "relaxed_in": "r²SCAN", "starting_structure": "a measured one from the Crystallography Open Database"}, "ground_state": {"method": "r²SCAN", "program": "dft", "energy_above_hull_meV_per_atom": 0, "magnetic_order": "none"}, "notes_on_the_results": {"notes": ["The conductivity would be 5% higher without four-phonon scattering, and 1% lower in the relaxation-time approximation.", "Our own correction for the longest sound waves, which phono3py's mesh samples poorly, gives 12% of the conductivity.", "By the fitted force constants, the lowest optical mode at Γ is 106 cm⁻¹, moving the atoms mostly along a, with 90% of its kinetic energy on In and 10% on O; and the lowest mode of the waves that double the cell, at q = (0, 0, 1/2), is 80 cm⁻¹, moving the atoms mostly along a, with 84% of its kinetic energy on In and 15% on O. A mode can be low because its atoms are heavy, so these shares needn't show which atom is held most loosely.", "A separate calculation of its harmonic spectrum, by frozen waves, found no imaginary mode at its own wavevectors."]}, "run_times": {"this_property": ["Drawing of randomly displaced supercells: 2 s on 4 vCPUs (AMD EPYC).", "r²SCAN single point, 180 runs: from 5 s (24 atoms, 12 k-points) to 16 s (40 atoms, 12 k-points) on 4 vCPUs (AMD EPYC), summing to 30 min.", "r²SCAN single point, 2 runs (40 atoms, 3×3×3 k-mesh): 8 to 12 s each on 16 vCPUs (AMD EPYC).", "r²SCAN DFPT permittivity and Born charges with their ground state (8 atoms, 200 k-points, further k-points of its own for the field's response): 16 s on 16 vCPUs (AMD EPYC).", "phono3py and FourPhonon, phonon Boltzmann transport with three-phonon scattering and randomly sampled four-phonon processes, after a fit of force constants to given forces (8 atoms, 1,485 three-phonon q-points): 5.2 min on 16 vCPUs (AMD EPYC).", "Together these used 3.5 vCPU-hours."]}}